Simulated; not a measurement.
{"subject": "GaAs with Si on 3.12% of the As sites (6.9×10²⁰ cm⁻³)", "series": ["Dopants on 3.12% of the As sites of GaAs (6.9×10²⁰ cm⁻³)", "Si on As in GaAs"], "host": {"name": "GaAs", "space_group": "F-43m", "conventional_vectors_ang": {"a": [5.668, 0.0, 0.0], "b": [0.0, 5.668, 0.0], "c": [0.0, 0.0, 5.668]}, "about": "Its lattice was relaxed beforehand in our DFT code, with r²SCAN.", "conduction_edge_at": "Γ", "valence_edge_at": "Γ"}, "cell": {"about": "One neutral dopant in a periodic cell with the undoped lattice, so the dopants form an ordered array, all of them substitutional, with no pairs, clusters or compensating defects. It doesn't show whether so much can be dissolved, or how much of it would be active in a real sample. In particular, one neutral dopant can't form a negative DX centre by taking another's electron.", "formula": "Ga32As31Si", "nearest_dopants_apart_ang": 11.3, "vectors_ang": [[11.336, 0.0, 0.0], [0.0, 11.336, 0.0], [0.0, 0.0, 11.336]]}, "structure": {"method": "r²SCAN in VASP 6.6.1 (our patched build), on a k-mesh of 3×3×3, through Γ, with our own optimiser. PBEsol first relaxed 6 starts with no symmetry in a cell of 64 atoms: the dopant on its site, with its neighbours moved out or in, with a bond broken in either of two ways, and shaken. r²SCAN then relaxed the lowest few there, each with the symmetry that it nearly had, and the best once more with no symmetry and a bond stretched. A form with less symmetry is taken only if it's lower by about 0.03 eV. In r²SCAN, a dopant whose valence differs from the replaced atom's began with a moment, and unless one is given lost it, or was lower without it. A hybrid's own relaxation, which wasn't run, might trap a carrier that this leaves free.", "site": "As site, beside 4 Ga", "point_group": "-43m", "keeps_the_site's_symmetry": true, "dopant's_move_ang": 0.0, "bonds_ang": ["Ga 2.380", "Ga 2.380", "Ga 2.380", "Ga 2.380"], "the_replaced_atom's_bonds_ang": ["Ga 2.454", "Ga 2.454", "Ga 2.454", "Ga 2.454"], "atoms_near_the_dopant_ang": ["Si 0.000 0.000 0.000", "Ga 1.374 -1.374 1.374", "Ga 1.374 1.374 -1.374", "Ga -1.374 -1.374 -1.374", "Ga -1.374 1.374 1.374", "As -0.012 2.831 2.831", "As 0.012 2.831 -2.831", "As 0.012 -2.831 2.831", "As -0.012 -2.831 -2.831", "As 2.831 -0.012 2.831", "As 2.831 0.012 -2.831", "As 2.831 2.831 -0.012", "As 2.831 -2.831 0.012", "As -2.831 0.012 2.831", "As -2.831 -0.012 -2.831", "As -2.831 2.831 0.012", "As -2.831 -2.831 -0.012"]}, "lattice_strain": {"method": "r²SCAN in VASP 6.6.1 (our patched build): the doped cell's stress, less the undoped cell's and corrected for the plane waves' cutoff and the forces left on its atoms, over the host's stiffness. This is the strain that would free the cell, to first order, averaged over the dopant's orientations. It includes the free carriers' own effect. The bands below are at the undoped lattice, and the gap's further change is the undoped host's under this strain, in r²SCAN.", "known_error": "Against measured lattices, for 17 dopants in Si, Ge, diamond, GaAs, GaSb and two oxides, the median error in the strain over the dopants' density was 0.25 Å³, or 9%, with every sign right, which passed our check. In those oxides, Nb's in SrTiO₃ was 1% too large, and Sn's in In₂O₃ 37% too small. It has no layered host.", "mean_linear_strain_percent": -0.032, "linear_strain_over_the_dopants'_density_ang3": -0.47, "gap's_further_change_eV": 0.008}, "bands": {"method": "Each method is a self-consistent run in VASP 6.6.1 (our patched build) on the structure above, with a Gaussian smearing of 0.08 eV and no spin–orbit coupling. Our own script unfolds its orbitals by projecting them on the host's Bloch states. A doped cell's band edge is where most of the weight of the host's edge state has gone, so the dopant's own states may lie in the gap beyond it. Where the dopant splits degenerate states, an edge or valley is the mean of those that fold onto one k-point of the cell. Changes are from the same cell with no dopant, and an edge's own shift is against the mean potential at the cores of the host's atoms beyond the dopant's neighbours. A share on an atom is that of the weight within all the atoms' spheres. Carriers count as free where over half of their orbital (or 35%, if that gives a whole number of them) lies on the host's few states nearest the edge, or nearly all on its nearest dozen, and the edge itself holds some. Two filled orbitals that share one such state evenly count as one. The plane waves reach 430 eV, with the PAW files As_GW, Ga_d_GW and Si_GW. The undoped host's Fermi surface for that many carriers comes from fine k-meshes of its primitive cell, in the same method, at 0 K, and gives the rigid bands' values. The unfolded band's shift and slope at 4 pairs of k-points then give the values with the dopant, and those with the same carriers in a uniform background in its place. Those points lie away from the array's Bragg planes, on HSE06's surface for the nearest of 0.5, 1, 2 or 3 carriers in the cell. An ordered array also slows an orbital just by mixing in the host's states that it folds nearby, as a random alloy wouldn't. So the slope is divided by that which the same mixture of up to 14 of the nearest would have in the rigid bands. The Fermi level and the edges keep the array's repulsion between those states, except among nearly level ones, whose mean is taken. The optical mass is ne²/ε₀ωp², with ωp unscreened, so a measured plasma edge lies lower by about √ε∞. It has no enhancement by phonons. None of these functionals has the carriers' dynamical screening, which narrows a real doped crystal's gap, and only the hybrid has part of their exchange. The absorption edge is the lowest vertical transition that the carriers don't block, whether or not it's allowed, with no excitons or band tails. The band that holds no carriers is taken to shift as its edge does. The array folds host states near the valence edge onto each other, and the dopant's self-consistent potential mixes them. The scattering potential is the root-mean-square matrix element between those that first become nearly level, about 0.27 eV from the edge and 0.55 Å⁻¹ apart, times the cell's volume. Where a second band is nearly level at the same wavevector, the mean includes the element with it too, which may be zero by symmetry. In the Born approximation the rate of scattering between them goes as its square. It isn't a mobility, and says nothing of scattering between other states. It's left out where the dopant mixes them strongly with further levels.", "known_error": "The masses missed our check against measured plasma energies: for 10 pairs of host and dopant, HSE06's median error was 32%, and the meta-GGAs' 19 to 34%. In HSE06, Mo in In₂O₃ got no mass, and counts as a miss. P in Ge was within 1%, Sn in In₂O₃ about 10% too light, C in GaAs 45% too heavy, and Nb in SrTiO₃ 65% too light. Two labs' masses for Al in ZnO themselves differ by a factor of 1.8. The rise of the absorption edge, or of the Fermi level over the valence edge, missed our check: for 10 donors in oxides and GaN, HSE06's was always above the measured one, by a median of 0.24 eV, or 82%, and the meta-GGAs' by 0.23 to 0.29 eV. It had the right order in 39 of the 41 pairs of one lab's samples that differ by over 0.05 eV. The gap's narrowing by carriers missed our check: for Si in β-Ga₂O₃ and Zn in GaAs, HSE06 gave only about 12% of that inferred from measurements, and the meta-GGAs about 5%. In our tests on F in ZnO and Al in Si, a cutoff of 620 eV with finer grids moved the meta-GGAs' change of gap, Fermi level and mass by at most 1%. For Al in 54 atoms of Si, a finer k-mesh moved HSE06's by 3%, 1% and under 1%. The array's shape matters. For 147 dopants in two shapes of cell, scaled to one concentration, r²SCAN's change of gap differed by a median of 0.012 eV (28% of it), and for one in ten by over 0.04 eV, or more than its own size. Between two shapes of cell, for 120 donors and acceptors in r²SCAN, the dopant's effect on the Fermi level differed by a median of 0.006 eV (2% of its depth), and for one in ten by over 0.04 eV (9%). Its effect on the mass differed by under 4% of the mass for nine in ten. ", "HSE06, a screened hybrid": {"k_mesh": "2×2×2, shifted off Γ", "spin": "It was run without spin.", "outcome": "Each dopant gives 1 free hole to the host's valence band, or 6.9×10²⁰ cm⁻³.", "undoped_gap_eV": 1.304, "gap_change_eV": -0.035, "conduction_edge": {"shift_eV": 0.086, "weight_kept_percent": 95, "on_the_dopant_percent": 0.7}, "valence_edge": {"shift_eV": 0.121, "weight_kept_percent": 97, "on_the_dopant_percent": 3.5}, "next_valleys": [{"band": "conduction", "at": "L", "from_the_edge_when_undoped_eV": 0.411, "change_eV": -0.031}], "free_holes": {"with_the_dopant": {"fermi_level_below_the_valence_edge_eV": 0.224, "fermi_level_below_the_conduction_edge_eV": 1.492, "absorption_edge's_rise_eV": 0.37, "optical_mass_in_electron_masses": 0.392, "unscreened_plasma_energy_eV": 1.55}, "undoped_in_a_uniform_background": {"gap_change_eV": -0.017, "fermi_level_below_the_valence_edge_eV": 0.232, "absorption_edge's_rise_eV": 0.397, "optical_mass_in_electron_masses": 0.395, "unscreened_plasma_energy_eV": 1.55}, "undoped_with_rigid_bands": {"fermi_level_below_the_valence_edge_eV": 0.228, "absorption_edge's_rise_eV": 0.41, "optical_mass_in_electron_masses": 0.397, "unscreened_plasma_energy_eV": 1.54, "states_at_the_fermi_level_per_eV_cm3": 4.7e+21}}, "band_at_the_fermi_surface": {"slope_over_the_undoped_band's": 1.01, "at_each_pair_of_k_points": [1.02, 1.01, 1.01, 1.01], "with_only_the_seven_nearest_put_down_to_the_array": 1.0, "with_the_array's_own_slowing": 0.97, "weight_kept_percent": 93, "on_the_dopant_percent": 4.3, "mostly_in_its_shell": "p", "on_the_replaced_atom_when_undoped_percent": 2.3}, "scattering_potential_for_holes_eV_ang3": 62.0}, "r²SCAN, a meta-GGA": {"k_mesh": "6×6×6, shifted off Γ", "spin": "It was run without spin.", "outcome": "Each dopant gives 1 free hole to the host's valence band, or 6.9×10²⁰ cm⁻³.", "gap_change_eV": -0.01, "conduction_edge": {"shift_eV": 0.087, "weight_kept_percent": 94, "on_the_dopant_percent": 0.6}, "valence_edge": {"shift_eV": 0.098, "weight_kept_percent": 97, "on_the_dopant_percent": 3.5}, "next_valleys": [{"band": "conduction", "at": "L", "from_the_edge_when_undoped_eV": 0.409, "change_eV": -0.028}], "free_holes": {"with_the_dopant": {"fermi_level_below_the_valence_edge_eV": 0.217, "fermi_level_below_the_conduction_edge_eV": 1.133, "absorption_edge's_rise_eV": 0.39, "optical_mass_in_electron_masses": 0.4, "unscreened_plasma_energy_eV": 1.54}, "undoped_in_a_uniform_background": {"gap_change_eV": 0.006, "fermi_level_below_the_valence_edge_eV": 0.224, "absorption_edge's_rise_eV": 0.414, "optical_mass_in_electron_masses": 0.404, "unscreened_plasma_energy_eV": 1.53}, "undoped_with_rigid_bands": {"fermi_level_below_the_valence_edge_eV": 0.225, "absorption_edge's_rise_eV": 0.409, "optical_mass_in_electron_masses": 0.402, "unscreened_plasma_energy_eV": 1.53, "states_at_the_fermi_level_per_eV_cm3": 4.7e+21}, "rigid_bands'_change_with_spin_orbit_coupling": {"fermi_level's_depth_eV": 0.097, "optical_mass_percent": 24}}, "band_at_the_fermi_surface": {"slope_over_the_undoped_band's": 1.0, "at_each_pair_of_k_points": [1.01, 1.01, 1.0, 1.0], "with_only_the_seven_nearest_put_down_to_the_array": 0.99, "with_the_array's_own_slowing": 0.96, "weight_kept_percent": 92, "on_the_dopant_percent": 4.2, "mostly_in_its_shell": "p", "on_the_replaced_atom_when_undoped_percent": 2.3}, "scattering_potential_for_holes_eV_ang3": 59.0}, "TASK, a meta-GGA made for band gaps": {"k_mesh": "6×6×6, shifted off Γ", "spin": "It was run without spin.", "outcome": "Each dopant gives 1 free hole to the host's valence band, or 6.9×10²⁰ cm⁻³.", "gap_change_eV": -0.029, "conduction_edge": {"shift_eV": 0.083, "weight_kept_percent": 93, "on_the_dopant_percent": 0.5}, "valence_edge": {"shift_eV": 0.112, "weight_kept_percent": 97, "on_the_dopant_percent": 3.6}, "next_valleys": [{"band": "conduction", "at": "L", "from_the_edge_when_undoped_eV": 0.337, "change_eV": -0.023}], "free_holes": {"with_the_dopant": {"fermi_level_below_the_valence_edge_eV": 0.228, "fermi_level_below_the_conduction_edge_eV": 1.748, "absorption_edge's_rise_eV": 0.372, "optical_mass_in_electron_masses": 0.391, "unscreened_plasma_energy_eV": 1.56}, "undoped_in_a_uniform_background": {"gap_change_eV": 0.009, "fermi_level_below_the_valence_edge_eV": 0.235, "absorption_edge's_rise_eV": 0.418, "optical_mass_in_electron_masses": 0.396, "unscreened_plasma_energy_eV": 1.55}, "undoped_with_rigid_bands": {"fermi_level_below_the_valence_edge_eV": 0.236, "absorption_edge's_rise_eV": 0.41, "optical_mass_in_electron_masses": 0.394, "unscreened_plasma_energy_eV": 1.55, "states_at_the_fermi_level_per_eV_cm3": 4.6e+21}}, "band_at_the_fermi_surface": {"slope_over_the_undoped_band's": 1.01, "at_each_pair_of_k_points": [1.01, 1.01, 1.01, 1.01], "with_only_the_seven_nearest_put_down_to_the_array": 0.99, "with_the_array's_own_slowing": 0.96, "weight_kept_percent": 92, "on_the_dopant_percent": 4.3, "mostly_in_its_shell": "p", "on_the_replaced_atom_when_undoped_percent": 2.3}, "scattering_potential_for_holes_eV_ang3": 65.0}, "LAK, a meta-GGA made for gaps and bonding": {"k_mesh": "6×6×6, shifted off Γ", "spin": "It was run without spin.", "outcome": "Each dopant gives 1 free hole to the host's valence band, or 6.9×10²⁰ cm⁻³.", "gap_change_eV": -0.028, "conduction_edge": {"shift_eV": 0.076, "weight_kept_percent": 92, "on_the_dopant_percent": 0.4}, "valence_edge": {"shift_eV": 0.105, "weight_kept_percent": 96, "on_the_dopant_percent": 3.7}, "next_valleys": [{"band": "conduction", "at": "L", "from_the_edge_when_undoped_eV": 0.269, "change_eV": -0.016}], "free_holes": {"with_the_dopant": {"fermi_level_below_the_valence_edge_eV": 0.213, "fermi_level_below_the_conduction_edge_eV": 1.598, "absorption_edge's_rise_eV": 0.356, "optical_mass_in_electron_masses": 0.418, "unscreened_plasma_energy_eV": 1.5}, "undoped_in_a_uniform_background": {"gap_change_eV": 0.0, "fermi_level_below_the_valence_edge_eV": 0.221, "absorption_edge's_rise_eV": 0.393, "optical_mass_in_electron_masses": 0.421, "unscreened_plasma_energy_eV": 1.5}, "undoped_with_rigid_bands": {"fermi_level_below_the_valence_edge_eV": 0.222, "absorption_edge's_rise_eV": 0.393, "optical_mass_in_electron_masses": 0.419, "unscreened_plasma_energy_eV": 1.5, "states_at_the_fermi_level_per_eV_cm3": 4.9e+21}}, "band_at_the_fermi_surface": {"slope_over_the_undoped_band's": 1.0, "at_each_pair_of_k_points": [1.01, 1.01, 1.0, 1.0], "with_only_the_seven_nearest_put_down_to_the_array": 0.99, "with_the_array's_own_slowing": 0.96, "weight_kept_percent": 92, "on_the_dopant_percent": 4.5, "mostly_in_its_shell": "p", "on_the_replaced_atom_when_undoped_percent": 2.2}, "scattering_potential_for_holes_eV_ang3": 61.0}, "agreement": "The methods agree on the number of free carriers. At the undoped lattice the gap narrows in HSE06, r²SCAN, TASK and LAK. Against the rigid bands', the optical mass changes by no more than 8% in HSE06, r²SCAN, TASK and LAK."}, "run_times": ["PBEsol relaxation of a doped cell in VASP, 6 runs (64 atoms): 239 to 291 s each on 8 vCPUs (AMD EPYC, Intel Xeon).", "r²SCAN relaxation of a doped cell in VASP, 3 runs (64 atoms): 920 to 4,819 s each on 32 vCPUs (AMD EPYC).", "r²SCAN bands of the doped cell in VASP (64 atoms): 1,279 s on 32 vCPUs (AMD EPYC).", "r²SCAN stress of the doped cell in VASP (64 atoms): 1,491 s on 32 vCPUs (AMD EPYC).", "r²SCAN stress of the undoped cell in VASP (64 atoms): 769 s on 32 vCPUs (AMD EPYC).", "r²SCAN bands of the undoped cell in VASP (64 atoms): 922 s on 32 vCPUs (AMD EPYC).", "r²SCAN bands of the undoped cell with carriers in a uniform background in VASP (64 atoms): 942 s on 32 vCPUs (AMD EPYC).", "TASK bands of the doped cell in VASP (64 atoms): 1,255 s on 32 vCPUs (AMD EPYC).", "TASK bands of the undoped cell in VASP (64 atoms): 847 s on 32 vCPUs (AMD EPYC).", "TASK bands of the undoped cell with carriers in a uniform background in VASP (64 atoms): 1,055 s on 32 vCPUs (AMD EPYC).", "LAK bands of the doped cell in VASP (64 atoms): 1,010 s on 32 vCPUs (AMD EPYC).", "LAK bands of the undoped cell in VASP (64 atoms): 983 s on 32 vCPUs (AMD EPYC).", "LAK bands of the undoped cell with carriers in a uniform background in VASP (64 atoms): 703 s on 32 vCPUs (Intel Xeon).", "HSE06 bands of the doped cell in VASP (64 atoms): 6,671 s on 32 vCPUs (AMD EPYC).", "HSE06 bands of the undoped cell in VASP (64 atoms): 6,472 s on 32 vCPUs (AMD EPYC).", "HSE06 bands of the undoped cell with carriers in a uniform background in VASP (64 atoms): 5,517 s on 32 vCPUs (AMD EPYC)."]}